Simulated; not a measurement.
{"formula": "CrB2O6", "space_group": "Ibam", "property": "band gap", "method": {"name": "HSE06, without phonons or spin–orbit coupling, but for the values that name the coupling", "program": "dft", "known_error": "We have no test on chromates, and in our tests on 35 oxides of other early transition metals with wide gaps, HSE06 lay 1.0 eV above the measured edge of absorption on average."}, "notes": ["The chromate ion also absorbs light below this gap, by an excitation within the ion, so the gap is no edge of absorption.", "Coordinates of k are in the reciprocal axes of the conventional cell."], "values": {"band_gap_eV": 2.74, "gap_type": "direct", "valence_top_at": "zone-boundary point k = (0, 1, 0)", "conduction_bottom_at": "zone-boundary point k = (0, 1, 0)", "least_direct_gap_eV": 2.74, "band_gap_with_spin_orbit_eV": 2.74}, "structure": {"cell": {"a": 4.385, "b": 10.052, "c": 8.653}, "sites": [["Cr", "4a", 0, 0, 0.25], ["B", "8j", 0.1337, 0.1857, 0], ["O", "8j", 0.1833, 0.7979, 0], ["O", "16k", 0.2172, 0.0936, 0.139]], "relaxed_in": "r²SCAN", "starting_structure": "a calculated one from the Alexandria database"}, "ground_state": {"method": "r²SCAN", "program": "dft", "energy_above_hull_meV_per_atom": 86, "band_gap_eV": 1.66, "magnetic_order": "none"}, "notes_on_the_results": {"notes": ["Spin–orbit coupling doesn't change the gap in r²SCAN on this structure, and so is taken not to change HSE06's."]}, "run_times": {"this_property": ["HSE06 single point with band energies (18 atoms, 81 k-points, bands at 5 k-points): 27 s on 16 vCPUs (AMD EPYC).", "r²SCAN+SOC single point with band energies (18 atoms, 72 k-points, with a search for the band edges over many further k-points): 14 s on 16 vCPUs (AMD EPYC).", "Together these used 11 vCPU-minutes.", "Of these, the runs added for a study of the band edges with spin–orbit coupling (methods run: r²SCAN+SOC) used 3.7 vCPU-minutes.", "A calculation may also rest on runs that weren't added for it."]}}